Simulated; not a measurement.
{"formula": "Ba2BiCoO6", "space_group": "I4/mmm", "property": "magnetic ordering temperature, exchange couplings and magnons", "method": {"name": "r²SCAN linear response, with a classical Monte Carlo", "program": "The DFT code and UppASD 6.0.2", "known_error": "On insulators it came within a fifth of the measured ordering temperature for 10 of 16 in our first test, but within a quarter for only 3 of 11 in a second, where it gave 0.5 to 5 times the measured one."}, "notes": ["These values belong to the calculated collinear order, which may well not be the real one, and another order would have others.", "The spins are turned slightly, with all the electrons free to relax, and the energy is mapped on E = −Σ J e·e over pairs of unit vectors, so a positive J favours parallel spins.", "The response is on a k-mesh of 108 points, with 212 empty bands and a smearing of 0.05 eV.", "The response leaves out the U with which the crystal was relaxed.", "The model leaves out anisotropy, which can hold a collinear order against a small gain.", "The Curie–Weiss temperature is much rougher than an ordering temperature, and can have the wrong sign where couplings compete.", "A coupling's neighbours are the number of such pairs that an atom of its first site has, on average.", "With the same couplings, quantum spins S would have mean-field and Curie–Weiss temperatures (S + 1)/S times as large as these classical ones.", "An element's sites are numbered as they come in the structure.", "The values leave out spin–orbit coupling.", "The remaining notes are on the crystal's structure and ground state.", "In our tests on oxides, the gap in r²SCAN with a U missed measured ones by 0.5 eV on average, and was about as often too wide as too narrow.", "r²SCAN+U can choose the wrong magnetic order, or give one to a crystal that really has none."], "caution": "Some of these results are doubtful; see the notes after them.", "structure": {"cell": {"a": 5.92, "c": 8.066}, "sites": [["Ba", "4d", 0, 0.5, 0.25], ["Bi", "2a", 0, 0, 0], ["Co", "2b", 0, 0, 0.5], ["O", "4e", 0, 0, 0.2686], ["O", "8h", 0.249, 0.249, 0]], "relaxed_in": "r²SCAN+U (U = 2.3 eV on Co)", "starting_structure": "a calculated one from the Alexandria database"}, "values": {"neel_temperature_K": null, "mean_field_temperature_K": null, "curie_weiss_temperature_K": -511, "model_keeps_the_order": false, "magnon_bandwidth_meV": null, "mean_spins_with_what_they_induce_μB": {"Co": 3.73}, "chief_couplings": [{"pair": "Co–Co", "distance_Å": 5.81, "neighbours": 4, "spins": "parallel", "J_meV": -14.8}, {"pair": "Co–Co", "distance_Å": 5.81, "neighbours": 4, "spins": "opposed", "J_meV": -10.3}, {"pair": "Co–Co", "distance_Å": 5.92, "neighbours": 4, "spins": "opposed", "J_meV": -15.0}, {"pair": "Co–Co", "distance_Å": 8.07, "neighbours": 2, "spins": "parallel", "J_meV": 3.1}, {"pair": "Co–Co", "distance_Å": 8.37, "neighbours": 2, "spins": "parallel", "J_meV": 8.1}, {"pair": "Co–Co", "distance_Å": 8.37, "neighbours": 2, "spins": "parallel", "J_meV": 5.5}, {"pair": "Co–Co", "distance_Å": 10.19, "neighbours": 8, "spins": "parallel", "J_meV": -1.0}, {"pair": "Co–Co", "distance_Å": 10.19, "neighbours": 8, "spins": "opposed", "J_meV": 0.1}]}, "ground_state": {"method": "r²SCAN+U", "program": "dft", "energy_above_hull_meV_per_atom": 15, "magnetic_order": "antiferromagnetic", "kind_of_order_is_decided_in_this_method": false}, "notes_on_the_results": {"notes": ["In this calculation it is an insulator, with a gap of 0.36 eV. That is judged on a k-mesh, between whose points so narrow a gap may close. The moment on O1 (0.19 μB) counts as induced, and not as a spin.", "All of one atom's couplings add up to: Co +68.8 meV. In such a sum each counts as positive where it favours this order. The model fades them out between 7 and 14 Å, and each sum is of the faded ones, though the chief couplings are given whole. Pairs that the crystal's symmetry relates have different couplings in this order, which no Heisenberg model on a rigid lattice would give. One cause may be that the order strains the cell, so that the pairs' lengths differ from those listed by up to 0.02 Å. The couplings are therefore averaged, and then add up to: Co +92.0 meV. In the model, parallel spins lie 112 meV per spin above this order, with the structure held.", "This order isn't quite stable in the model, but cooling it in UppASD finds nothing that is lower by a thousandth of its energy. That is for the averaged couplings. With those that were calculated, a small turn lowers this order's energy markedly, so a canted state or another order may lie lower.", "In a classical Monte Carlo (UppASD) it orders at 228 K, against 356 K in mean field. Couplings that oppose this order cancel 36% of those that favour it. The Monte Carlo's figure is sensitive to errors in that share.", "Magnons, by UppASD's linear spin-wave theory without anisotropy: their band is 72 meV wide, and long waves travel at 45 km/s in the fastest direction. The long waves' speed in the slowest direction couldn't be settled.", "Since the couplings that were calculated leave this order far from stable, neither its ordering temperatures nor its magnons count as values.", "The remaining notes are on the crystal's structure and ground state.", "The crystal's relaxation began in space group I4/m with 10 atoms in the primitive cell, and ended within 0.03 Å of the higher symmetry of space group I4/mmm.", "In its magnetic order, a distortion strains the crystal by up to 0.2%, which is averaged out in the structure that is given."]}, "run_times": {"this_property": ["r²SCAN single point (20 atoms, 72 k-points, spin-polarised, light settings): 32 s on 16 vCPUs (AMD EPYC).", "r²SCAN single point with exchange couplings (20 atoms, 108 k-points, spin-polarised): 8.7 min on 16 vCPUs (AMD EPYC).", "UppASD, classical Heisenberg Monte Carlo temperature scan with the model's ground state and spin waves (2 spins and 78 couplings per cell, supercells of some thousands of spins): 32 s on 16 vCPUs (AMD EPYC).", "Together these used 2.6 vCPU-hours."]}}